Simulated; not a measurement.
{"fragment": "star-C4", "formula": "C4", "abbreviations": {"star-C4": "three bare carbon atoms around a fourth, C4"}, "face": "Ru(10-15)", "about": "Part of a survey of atoms and small clusters of C, B, Si and P, some with N or O, which a precursor or co-reactant might leave in the thermal atomic layer deposition of Ru on itself. The slab was cut from the crystal at rev-vdW-DF2's lattice (a = 2.711, c = 4.276 Å), and is 7.2 Å thick, with its lowest 50% of atoms held. It has narrow (0001) terraces, between steps of both close-packed sorts. In rev-vdW-DF2's tests of this slab with Cl, CO and an adatom, a finer k-mesh than the energies' moved an energy of adsorption by up to 0.01 eV (0.6%), a wider cell (where the site was the same) by 0.01 eV (0.6%), and more held layers by 0.13 eV (7.0%), where the percentages are of those energies' mean size.", "method": "Plane-wave PAW DFT. rev-vdW-DF2 made the structures and vibrations, from starts that learned potentials proposed, and r²SCAN+rVV10, optB88-vdW and RPBE are single points on those structures. optB88-vdW is close kin to rev-vdW-DF2, so their agreement shows little, and RPBE has no dispersion, so it binds large fragments too weakly. A star marks what is adsorbed. Each fragment is alone in its cell on a clean face, where a film that grows is crowded and rough. Energies are electronic, with no zero-point energy unless they say so. The slab is Ru80, with its lowest 40 atoms held, in a cell of 1.35 nm² by 22.5 Å, with a dipole correction. Its k-mesh is 2×2 shifted for structures and 3×3 for energies, which are extrapolated from a Gaussian smearing of 0.2 eV. Each energy had a search for lower electronic states. rev-vdW-DF2's also tested for a magnet, and the other methods have spin only where it found one. Free molecules and solids were relaxed in rev-vdW-DF2 too, in cells and meshes of their own, and each method has one cutoff for them and the slab. Atoms count as bonded within 1.22 times the sum of their covalent radii plus 0.1 Å, and hollows of different stacking aren't told apart. Wavenumbers are with the slab held still, so by the reduced mass the stretch of a bond to one of its atoms is too low, by up to about half where that atom is much the lighter.", "search": "The learned potential PET-MAD relaxed 112 starts, which were made by docking it at random sites. It then tried 64 changes to the lowest. Another learned potential relaxed 144 more starts. DFT relaxed 4 of the proposed structures.", "known_errors": ["Against 9 binding energies of H, O and small molecules on Ru, Rh and Ir, derived from measurements, the mean absolute error was 0.33 eV (29% of the mean size) in rev-vdW-DF2, 0.49 (43%) in r²SCAN+rVV10, 0.33 (29%) in optB88-vdW and 0.29 (25%) in RPBE. In rev-vdW-DF2, all of them were too strong. RPBE's error is mostly that of NH₃ and two alkanes, which it binds too weakly or not at all. In rev-vdW-DF2, 7 differences between them of over 0.2 eV (0.61 on average) were 25% off, and 100% had the right sign. So rev-vdW-DF2 missed our pass mark (0.2 eV and 25%, with differences under 50% off and 85% right in sign). Trends between faces are barely tested. No measured case had a halogen, a precursor or a large ligand, or was on Mo or a compound.", "No measured case had B, Si, P, a bare cluster or a C–C scission, and the error in an energy of formation grows with each atom.", "A random 75 early fragments were searched again, about three times as hard and from another seed. In rev-vdW-DF2 that found a state over 0.1 eV lower (3% of a mean formation energy) in 6 of them, by at most 0.8 eV. The larger ones among them had had about 50 to 65 starts on PET-MAD, where later ones have 112."], "first_starts_that_became_something_else_on_PET-MAD": {"CCCC*": 31, "cyclo[C(C)CC]*": 6, "CCC* + C*": 2}, "formation_energy_eV": {"reaction": "4 CH4(g) → star-C4* + 8 H2(g)", "rev-vdW-DF2": 6.04, "r²SCAN+rVV10": 6.58, "optB88-vdW": 6.28, "RPBE": 7.44, "range": "1.40 eV, 21% of their mean size (0.54 eV without RPBE)", "signs": "agree"}, "formation_energy_per_atom_eV": {"rev-vdW-DF2": 1.51, "r²SCAN+rVV10": 1.64, "optB88-vdW": 1.57, "RPBE": 1.86}, "in_rev-vdW-DF2": {"bonded": "C to 2 Ru (×2); C to 4 Ru; C to 3 Ru", "bonds_to_the_slab_Å": {"C1–Ru(s)": [1.94, 2.05], "C2–Ru(s)": [2.17, 2.54], "C3–Ru(s)": [2.04, 2.16, 2.28, 2.3], "C4–Ru(s)": [1.98, 1.99, 2.25]}, "own_bonds_Å": {"C1–C2": 1.48, "C2–C3": 1.5, "C2–C4": 1.44}, "bader_charge_e": -1.46, "bader_charges_e": {"C1": -0.43, "C2": -0.04, "C3": -0.52, "C4": -0.46}, "work_function_eV": {"clean": 4.87, "with_it": 5.03}, "d_band_centre_of_the_bonded_atoms_when_clean_eV": -1.44, "largest_move_of_a_slab_atom_Å": 0.23, "wavenumbers_cm-1": "206 269 325 391 415 527 557 592 651 931 979 1158", "poses_and_their_eV_above_it_on_the_structures_mesh": [["C to 2 Ru (×2); C to 4 Ru; C to 3 Ru", 0.0], ["C to 4 Ru (×2); C to 2 Ru; C to 3 Ru", 0.03], ["C to 2 Ru (×2); C to 3 Ru (×2)", 0.41], ["C to 3 Ru (×2); C to 2 Ru", 0.43]], "structure_Å": "C1 0.00 0.00 0.74; C2 -1.08 1.01 0.71; C3 -0.61 2.34 0.21; C4 -2.44 0.71 0.36; Ru(s) 1.30 1.11 -0.17; Ru(s) 1.20 -1.48 -0.04; Ru(s) -1.13 0.87 -1.46; Ru(s) -1.47 3.55 -1.36; Ru(s) 0.80 3.78 -0.09; Ru(s) -3.63 1.96 -0.65; Ru(s) -3.31 -0.76 -0.65"}, "run_times": ["a search for a fragment's poses with the learned potential PET-MAD (84 atoms): 689 s on 16 vCPUs (Intel Xeon).", "relaxations with a learned potential, and not DFT (84 atoms): 13 s on one shared H100.", "rev-vdW-DF2 relaxation of a slab, 5 runs (80 to 84 atoms): 45 to 131 s each on 16 vCPUs (AMD EPYC).", "rev-vdW-DF2 single point on a slab, with a search for lower electronic states, 4 runs (80 to 84 atoms): 29 to 614 s each on 16 vCPUs (AMD EPYC, Intel Xeon).", "r²SCAN+rVV10 single point on a slab, with a search for lower electronic states, 2 runs (80 to 84 atoms): 156 to 273 s each on 16 vCPUs (AMD EPYC, Intel Xeon).", "optB88-vdW single point on a slab, with a search for lower electronic states, 2 runs (80 to 84 atoms): 54 to 123 s each on 16 vCPUs (AMD EPYC, Intel Xeon).", "RPBE single point on a slab, with a search for lower electronic states, 2 runs (80 to 84 atoms): 37 to 91 s each on 16 vCPUs (AMD EPYC, Intel Xeon).", "rev-vdW-DF2 force constants of an adsorbate by finite differences in the DFT code (84 atoms): 885 s on 16 vCPUs (Intel Xeon)."]}